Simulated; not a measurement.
{"formula": "LaHf2CuP4", "space_group": "Cmcm", "property": "optical response and colour of a metal", "method": {"name": "r²SCAN", "program": "dft", "known_error": "In our tests on 21 metals, its reflectance near 633 nm missed the measured one by 4 percentage points in the median, but by 19 to 28 in copper, TiN and AuAl₂, and in an earlier test by 38 in VN."}, "notes": ["The spectrum is that of independent particles, without local fields or spin–orbit coupling. The free electrons' damping isn't calculated, but taken as 0.1 eV. The transitions between bands are smeared by 0.1 eV, and their lifetimes, which would smooth peaks and dips, are left out.", "A reflectance is a flat surface's at normal incidence, and the colour is that of its mirror reflection in daylight. They and ε are means over polarisations. The film is free-standing and has that mean ε, and the sunlight is AM1.5G. The sphere is far smaller than the wavelength, and a value for a range is a mean over photon energy.", "r²SCAN misplaces the f levels of La, so the transitions from or to them are unreliable.", "The lowest plasmon is taken as the first energy at which ε₁ rises through zero with an ε₂ under 2, or under 5 if that zero is sharp. The strongest peak of energy loss can lie far higher. Over 8 eV ε₁ often grazes zero, so the plasmon can be many eV wide, and another zero could have counted. Its energy hasn't been tested against measurement."], "structure": {"cell": {"a": 3.82, "b": 12.653, "c": 12.975}, "sites": [["La", "4c", 0, 0.1148, 0.25], ["Hf", "8f", 0, 0.3684, 0.061], ["Cu", "4c", 0, 0.8469, 0.25], ["P", "4a", 0, 0, 0], ["P", "4c", 0, 0.4437, 0.25], ["P", "8f", 0, 0.2669, 0.6136]], "relaxed_in": "r²SCAN", "starting_structure": "a calculated one from the Alexandria database"}, "values": {"unscreened_plasma_energy_of_free_electrons_eV": 1.79, "least_unscreened_plasma_energy_over_polarisations_eV": 1.68, "polarisation_of_plasmon_and_onset": "along a", "lowest_plasmon_eV": 17.23, "interband_onset_eV": null, "reflectance_percent": {"450 nm": 51, "550 nm": 49, "633 nm": 48, "650 nm": 48}, "permittivity_at_633_nm": {"ε1": 17, "ε2": 20}, "interband_ε2": {"0.5 eV": 18, "0.75 eV": 16, "1 eV": 9.0, "1.25 eV": 9.2, "1.5 eV": 8.5, "2 eV": 21, "3 eV": 14, "5 eV": 10}, "colour_CIELAB": {"L*": 75, "a*": 0, "b*": -1, "C*": 1}, "sunlight_absorbed_by_an_opaque_piece_percent": 55, "daylight_through_a_10_nm_film_percent": 21, "width_of_hyperbolic_range_eV": 0.0, "absorption_of_a_small_sphere_in_water_um2_per_um3": {"400 to 700 nm": 11, "700 to 1350 nm": 3.3}, "mean_interband_ε2_from_800_to_2500_nm": 12}, "ground_state": {"method": "r²SCAN", "program": "dft", "energy_above_hull_meV_per_atom": 0, "magnetic_order": "none"}, "notes_on_the_results": {"notes": ["The free electrons' plasma energy is 1.79 eV (2.0 along a, 1.7 along b and 1.7 along c). The plasmon is given for light polarised along a, where the crystal conducts best. That polarisation's ε₁ first rises through zero at 0.48 eV, but with an ε₂ of 33 that is too damped to count as a plasmon. The lowest zero that is sharp, or has little loss, is the plasmon at 17.23 eV.", "Up to 8 eV, the mean ε₂ of the transitions between bands has a local peak of 21 at 2.1 eV. For light polarised along a, the ε₂ of the transitions between bands is already over 1 at 0.3 eV, the lowest energy that is looked at, so no onset is given. A clear window, in which it stays under 1 just above the plasmon, is looked for only where the plasmon lies under 5 eV.", "At 633 nm, by axis, ε is 14 + 16i along a, 16 + 14i along b and 21 + 30i along c. Depending on the polarisation, it reflects 45% along a, 44% along b and 56% along c, a contrast of 11 points by the unrounded values.", "The absorption of a small sphere of it in water has no strong, clear peak between 0.5 and 5 eV, but rises to 46 μm² per μm³ by 5 eV. The sphere's plasmon needs ε₁ near −3.5 and a small ε₂.", "From 2.60 eV to 3.26 eV, ε₁ is negative for one polarisation and positive for another, and that is the widest of several such stretches. But to count as hyperbolic it has to be larger in size than ε₂ in both, and no such range is 0.05 eV wide. Within that stretch it comes nearest at 2.80 eV, where ε is 6.8 + 16i along a, 3.4 + 18i along b and −4.1 + 16i along c."]}, "run_times": {"this_property": ["r²SCAN single point with independent-particle optics (16 atoms, 192 k-points, 239 bands, k·p interpolation between the k-points): 5.0 min on 4 vCPUs (AMD EPYC)."]}}